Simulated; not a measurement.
{"formula": "KGaThBr6", "space_group": "P-31c", "property": "orbital make-up of the electronic states", "method": {"name": "r²SCAN+rVV10, with Löwdin's projections of the states", "program": "our DFT code", "known_error": "In our tests on 61 crystals, our DFT code and VASP agreed within 0.05 eV on a centre and 1 point on a share nine times in ten, but another choice of orbitals often changes a share by 10 to 60% of itself, and typically moves a centre by 0.1 eV, or by 0.3 for an early metal's d and 0.7 for a metal's p."}, "notes": ["Our DFT code projects the states on free atoms' orbitals, made orthogonal by Löwdin's method, and our own script averages over energy, so counts and shares are approximate.", "A shell's centre is the mean energy of the middle 80% of its filled states, over all its element's atoms, and its marks are the means around their 10% and 90% points. Its count includes its share of the bonds, so a formally empty shell has one too.", "Energies are from the valence-band top, and states are counted down to −12 eV, or −17 for K 3p, Ga 4s, Ga 4p, Th 6d and Br 4p. A shell may have gaps between its marks, so its centre is a mean and needn't be a level. Weight in a distant band can pull a mark far out, and the centre too.", "The shares of the highest filled and the lowest empty state are means over any states that are degenerate with them. Those within 0.3 eV can differ, since a flatter band nearby can outweigh that state.", "In reality the 5f states of Th are much changed by spin–orbit coupling and by correlation, which are left out, so their figures are only a rough guide.", "The rest of the states lies in shells that aren't named, such as most elements' outer s, or in no orbital, as between the atoms. Most metals' empty p shells aren't projected on, so their neighbours' counts and shares take in part of that weight.", "The d shell of Th is wide enough to take in part of the neighbours' states, so its weight in the filled states can be too high.", "The f shell of Th is empty in the free atom, so its count is mixed in from other states, and its weight in the filled states depends much on the projection.", "r²SCAN puts the empty f levels of Th too low, so their share of the lowest empty states can be too high.", "These states are calculated without spin–orbit coupling, which would split Br 4p, Th 5f and Th 6d.", "The remaining notes are on the crystal's structure and ground state.", "The gap of a halide in r²SCAN+rVV10 is typically 25 to 35% too narrow, by our tests.", "With spin–orbit coupling a gap in r²SCAN+rVV10 is usually too narrow, so it needn't be nearer the real one than the gap without."], "structure": {"cell": {"a": 7.727, "c": 13.105}, "sites": [["K", "2b", 0, 0, 0], ["Ga", "2c", "1/3", "2/3", 0.25], ["Th", "2d", "2/3", "1/3", 0.25], ["Br", "12i", 0.0224, 0.3714, 0.6271]], "relaxed_in": "r²SCAN+rVV10", "starting_structure": "a calculated one from the Alexandria database"}, "values": {"filled_shells": {"K 3p": {"electrons_per_atom": 6.0, "centre_eV": -12.63, "lower_mark_eV": -12.8, "upper_mark_eV": -12.6}, "Ga 4s": {"electrons_per_atom": 2.0, "centre_eV": -2.48, "lower_mark_eV": -4.4, "upper_mark_eV": 0.0}, "Ga 4p": {"electrons_per_atom": 0.9, "centre_eV": null, "lower_mark_eV": null, "upper_mark_eV": -1.8}, "Th 6d": {"electrons_per_atom": 2.1, "centre_eV": null, "lower_mark_eV": null, "upper_mark_eV": -1.5}, "Th 5f": {"electrons_per_atom": 0.6, "centre_eV": -1.66, "lower_mark_eV": -2.2, "upper_mark_eV": -0.7}, "Br 4p": {"electrons_per_atom": 5.3, "centre_eV": -1.99, "lower_mark_eV": -3.1, "upper_mark_eV": -1.2}}, "shares_within_0.3_eV_of_the_valence_band_top_percent": {"Br 4p": 48, "Ga 4s": 43, "Th 6d": 5, "Th 5f": 3, "the rest": 2}, "shares_within_0.3_eV_of_the_conduction_band_bottom_percent": {"Th 5f": 94, "Br 4p": 2, "Ga 4p": 1, "the rest": 2}, "shares_of_the_highest_filled_state_percent": {"Br 4p": 49, "Ga 4s": 41, "Th 6d": 4, "Th 5f": 3, "the rest": 2}, "shares_of_the_lowest_empty_state_percent": {"Th 5f": 95, "Ga 4p": 3, "the rest": 2}}, "ground_state": {"method": "r²SCAN+rVV10", "program": "our DFT code", "energy_above_hull_meV_per_atom": 74, "magnetic_order": "none"}, "notes_on_the_results": {"notes": ["Part of Ga 4p lies far down, among the s bands, which pull its lower mark down to −14.0 eV, and can pull its centre too, which comes out at −3.95 eV, so neither is given as a value.", "Part of Th 6d lies far down, among the s bands, which pull its lower mark down to −14.2 eV, and can pull its centre too, which comes out at −3.91 eV, so neither is given as a value.", "The highest energy at which K 3p holds most of the states is −12.58 eV, and the next band begins 8.10 eV above that."]}, "run_times": {"this_property": ["Our DFT code, r²SCAN+rVV10 single point with density of states (18 atoms, 48 k-points, 405-point k-mesh for the density of states): 66 s on 16 vCPUs (Intel Xeon)."]}}